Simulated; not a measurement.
{"formula": "Sr3Al2TaO9", "space_group": "P-3m1", "property": "band gap", "method": {"name": "HSE06, without phonons or spin–orbit coupling", "program": "dft", "known_error": "In our tests HSE06 left no gap in two magnets that are measured to have one of about 1 eV or more."}, "notes": ["The calculation keeps the crystal's symmetry, so it could miss a gap that needs orbitals or charges to order, or atoms to pair.", "The remaining notes are on the crystal's structure and ground state.", "r²SCAN can give a metal moments that are too large, or that the real one lacks, and can choose the wrong order."], "caution": "The crystal's structure or ground state is in some doubt; see the notes after the results.", "values": {"band_gap_eV": 0.0, "sizes_of_the_largest_moments_within_atomic_spheres_μB": {"O": 0.26}}, "structure": {"cell": {"a": 5.453, "c": 6.727}, "sites": [["Sr", "1a", 0, 0, 0], ["Sr", "2d", "1/3", "2/3", 0.3227], ["Al", "2d", "1/3", "2/3", 0.8384], ["Ta", "1b", 0, 0, 0.5], ["O", "3e", 0.5, 0, 0], ["O", "6i", 0.1699, 0.8301, 0.6708]], "relaxed_in": "r²SCAN", "starting_structure": "a calculated one from the Alexandria database"}, "ground_state": {"method": "r²SCAN", "program": "dft", "energy_above_hull_meV_per_atom": 37, "band_gap_eV": 0.0, "band_gap_with_spin_orbit_eV": 0.0, "magnetic_order": "antiferromagnetic", "kind_of_order_is_decided_in_this_method": false}, "notes_on_the_results": {"notes": ["The remaining notes are on the crystal's structure and ground state.", "The magnetic order is undecided, since the lowest states are too close to rank with confidence.", "The ground state's Fermi level lies about 0.3 eV below a gap of about 4.1 eV, with 2 holes between them for every 30 atoms. The crystal's carriers and moments are those of holes in its anions' p bands. A functional without exact exchange spreads such holes too far, and so can a hybrid on the same symmetric structure. A real crystal would probably trap them, on single anions or in bonds between two, and not be a magnetic metal."]}, "run_times": {"this_property": ["HSE06 single point with band energies (30 atoms, 50 k-points, bands at 6 k-points, spin-polarised): 2.0 min on 16 vCPUs (AMD EPYC).", "PBEsol+U single point (30 atoms, 9 k-points, spin-polarised): 11 s on 4 vCPUs (AMD EPYC).", "HSE06 single point (30 atoms, 50 k-points, spin-polarised): 73 s on 16 vCPUs (AMD EPYC).", "Together these used 52 vCPU-minutes."]}}